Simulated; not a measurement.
{"step": "Rh(acac)* → Rh(CH3C(O)CHC(CH2)O)* + H*", "abbreviations": {"acac": "acetylacetonate, C5H7O2"}, "face": "Rh(211)", "about": "Part of a network of reactions for the thermal atomic layer deposition of Rh on itself. The slab was cut from the crystal at rev-vdW-DF2's lattice (a = 3.811 Å), and is 8.4 Å thick, with its lowest 50% of atoms held. It has (111) terraces three atoms wide, between (100) steps. In rev-vdW-DF2's tests of this slab with Cl, CO and an adatom, a finer k-mesh than the energies' moved an energy of adsorption by up to 0.02 eV (1.3%), a wider cell (where the site was the same) by 0.006 eV (0.4%), and more held layers by 0.03 eV (1.7%), where the percentages are of those energies' mean size. The clean slab has no moment in rev-vdW-DF2, but r²SCAN+rVV10 has a magnetic state that is 2 meV an atom lower, which isn't used.", "method": "Plane-wave PAW DFT in our DFT code. rev-vdW-DF2 made the structures and vibrations, from starts that learned potentials proposed, and r²SCAN+rVV10, optB88-vdW and RPBE are single points on those structures. optB88-vdW is close kin to rev-vdW-DF2, so their agreement shows little, and RPBE has no dispersion, so it binds large fragments too weakly. A star marks what is adsorbed. Each fragment is alone in its cell on a clean face, where a film that grows is crowded and rough. Energies are electronic, with no zero-point energy unless they say so. The slab is Rh72, with its lowest 36 atoms held, in a cell of 1.07 nm² by 25 Å, with a dipole correction. Its k-mesh is 2×2 shifted for structures and 3×3 for energies, which are extrapolated from a Gaussian smearing of 0.2 eV. Each energy had a search for lower electronic states. rev-vdW-DF2's also tested for a magnet, and the other methods have spin only where it found one. Wavenumbers are with the slab held still, so by the reduced mass the stretch of a bond to one of its atoms is too low, by up to about half where that atom is much the lighter. Reactants and products are each at their lowest found, and apart, from runs that aren't among those timed here. Atoms count as bonded within 1.22 times the sum of their covalent radii plus 0.1 Å, and hollows of different stacking aren't told apart.", "search": "The learned potential PET-MAD began 18 scans and 40 guesses with the bonds half made, and refined the lowest, which it also tried at 24 other places. Another learned potential climbed from 32 copies of the lowest tops. DFT tried 4 of the lowest paths, and a lower one may exist. Moves between sites and conformers are taken to be faster than the step. One calculator jumped between all these structures, which is the likely cause of any warning on its trajectory's energy.", "known_errors": ["Against 15 barriers of small molecules on Ru, Rh, Ir and NiAl, derived from measurements (three are those of functionals that match molecular beams, one of them RPBE), the mean absolute error was 0.41 eV (46% of the mean size) in rev-vdW-DF2, 0.50 (55%) in r²SCAN+rVV10, 0.35 (39%) in optB88-vdW and 0.16 (18%) in RPBE. On average rev-vdW-DF2 put the 7 from the gas 0.56 eV (77%) too low, the 5 splittings on the surface 0.29 eV (31%) too low and the 3 recombinations 0.28 eV (22%) too high. In rev-vdW-DF2, 29 differences between them of over 0.2 eV (0.87 on average) were 58% off, and 86% had the right sign. So rev-vdW-DF2 missed our pass mark (0.2 eV and 25%, with differences under 50% off and 85% right in sign). RPBE met it. Trends between faces are barely tested. No measured case had a halogen, a precursor or a large ligand, or was on Mo or a silicide.", "In all 26 whole reactions that were checked against tabulated enthalpies (of metal halides, carbonyls and RuO₄), all four methods put the way from the gaseous precursor to the film too far uphill, by a mean 1.6 to 1.9 eV a molecule (47% to 57% of the mean size). Their spread doesn't show this error, and how it's shared among the steps is unknown.", "A random 162 steps were searched again on PET-MAD alone, about three times as hard and from another seed. In rev-vdW-DF2 its top was over 0.1 eV lower (about 14% of a typical barrier) in 24, and that much higher in 11. Only 10 of the lower ones were converged saddles that lead to the products, and those were at most 0.5 eV lower.", "As a test of the program alone, VASP made r²SCAN+rVV10 single points on the same structures for 1099 steps of smaller fragments without spin. Its barriers differed from our DFT code's by a mean 0.004 eV (0.6% of their mean size), and by at most 0.03."], "outcome": "The top is a saddle that was converged on DFT's forces, with a negative curvature along its mode. DFT relaxations from its two sides gave the structures before and after it. Those could stop at 0.05 eV/Å, so either may be a shelf and no true minimum.", "top_above_the_reactants_eV": {"rev-vdW-DF2": 0.42, "r²SCAN+rVV10": 0.42, "optB88-vdW": 0.51, "RPBE": 0.55, "range": "0.13 eV, 27% of their mean size (0.09 eV without RPBE)"}, "reaction_energy_eV": {"rev-vdW-DF2": -0.56, "r²SCAN+rVV10": -0.66, "optB88-vdW": -0.5, "RPBE": -0.29, "range": "0.37 eV, 74% of their mean size (0.16 eV without RPBE)", "signs": "agree"}, "rates": {"about": "By transition-state theory, at kT/h over the highest in free energy of the top and the two sides, with no tunnelling, diffusion or count of equivalent paths. Where two fragments meet, a constant is per site, and is to be multiplied by both coverages. The adsorbate's atoms vibrate harmonically on a rigid slab, with imaginary modes and those under 50 cm⁻¹ raised to that, which understates the entropy of what is loosely bound.", "°C": [200, 300, 400], "forward": {"rev-vdW-DF2_zero_point_change_to_the_top_eV": -0.16, "rev-vdW-DF2_prefactor_over_the_top_at_300_°C_per_s": "2.3e+12", "log10_rate_constant_per_s": {"rev-vdW-DF2": [9.5, 10.0, 10.4], "r²SCAN+rVV10": [9.6, 10.1, 10.5], "optB88-vdW": [8.6, 9.3, 9.8], "RPBE": [8.2, 9.0, 9.5], "range": [1.4, 1.1, 1.0], "range_without_RPBE": [1.0, 0.8, 0.7]}}, "backward": {"rev-vdW-DF2_zero_point_change_to_the_top_eV": -0.03, "rev-vdW-DF2_prefactor_over_the_top_at_300_°C_per_s": "1.5e+13", "log10_rate_constant_per_s": {"rev-vdW-DF2": [2.9, 4.8, 6.1], "r²SCAN+rVV10": [1.9, 3.9, 5.4], "optB88-vdW": [2.6, 4.5, 5.8], "RPBE": [4.5, 6.0, 7.1], "range": [2.6, 2.1, 1.7], "range_without_RPBE": [1.0, 0.9, 0.7]}}}, "in_rev-vdW-DF2": {"apart": {"Rh(acac)*": "Rh to 5 Rh; C to 1 Rh (×2); O to 1 Rh", "Rh(CH3C(O)CHC(CH2)O)*": "Rh to 5 Rh; C to 1 Rh (×3); O to 1 Rh", "H*": "H to 2 Rh"}, "along_the_path": {"before": {"eV_against_the_top_on_the_structures_mesh": -0.35, "parting_C2–H4_Å": 1.11, "bonded": "Rh to 5 Rh; C to 1 Rh (×2); O to 1 Rh"}, "top": {"eV_against_the_top_on_the_structures_mesh": 0.0, "parting_C2–H4_Å": 1.44, "bonded": "Rh to 5 Rh; C to 1 Rh (×3); H to 1 Rh; O to 1 Rh"}, "after": {"eV_against_the_top_on_the_structures_mesh": -0.72, "parting_C2–H4_Å": 2.55, "bonded": "Rh to 5 Rh; C to 1 Rh (×3); H to 2 Rh; O to 1 Rh"}}, "at_the_top": {"bonds_to_the_slab_Å": {"Rh1–Rh(s)": [2.58, 2.58, 2.63, 2.67, 2.71], "C2–Rh(s)": [2.3], "H4–Rh(s)": [1.66], "C8–Rh(s)": [2.13], "C10–Rh(s)": [2.17], "O15–Rh(s)": [2.02]}, "own_bonds_Å": {"C2–C6": 1.48, "Rh1–O7": 2.08, "C6–O7": 1.3, "C6–C8": 1.46, "C8–C10": 1.46, "C10–C11": 1.51, "C10–O15": 1.34}, "bader_charge_e": -0.46, "bader_charges_e": {"Rh1": 0.21, "C2": -0.11, "C6": 0.73, "O7": -1.08, "C8": -0.11, "C10": 0.59, "C11": 0.03, "O15": -0.99}, "work_function_eV": {"clean": 5.15, "with_it": 4.71}, "d_band_centre_of_the_bonded_atoms_when_clean_eV": -1.7, "largest_move_of_a_slab_atom_Å": 0.14, "wavenumbers_cm-1": "833i 71 80 99 108 119 134 161 165 240 261 278 301 342 367 406 433 502 540 572 651 760 839 871 897 972 984 1052 1115 1155 1242 1261 1271 1342 1352 1394 1415 1433 1779 2928 2982 2999 3009 3039 3080", "structure_Å": "Rh1 0.00 0.00 0.79; C2 1.45 3.59 2.35; H3 2.23 4.19 2.81; H4 0.74 4.47 1.47; H5 0.53 3.62 2.95; C6 1.81 2.17 2.11; O7 0.86 1.29 2.17; C8 3.18 1.68 1.92; H9 3.20 0.58 1.93; C10 4.50 2.28 2.05; C11 4.83 3.63 2.64; H12 5.85 3.91 2.32; H13 4.82 3.57 3.74; H14 4.15 4.42 2.32; O15 5.53 1.44 1.99; Rh(s) 1.07 -0.90 -1.38; Rh(s) -1.08 0.85 -1.39; Rh(s) 1.34 1.63 -0.77; Rh(s) -2.40 -0.91 0.04; Rh(s) -0.35 -2.58 0.04; Rh(s) 1.66 4.12 0.12; Rh(s) 3.77 2.42 0.01; Rh(s) 5.88 0.78 0.10"}}, "run_times": ["a search for a fragment's poses with the learned potential PET-MAD (87 atoms): 941 s on 16 vCPUs (AMD EPYC).", "a search for a step's saddles with the learned potential PET-MAD (87 atoms): 848 s on 16 vCPUs (Intel Xeon).", "rev-vdW-DF2 search for a saddle and its ends in our DFT code, with the learned potential PET-MAD choosing the steps, 2 runs (87 atoms): 835 to 845 s each on 16 vCPUs (AMD EPYC).", "rev-vdW-DF2 relaxation of a slab in our DFT code (72 atoms): 34 s on 16 vCPUs (AMD EPYC).", "rev-vdW-DF2 single point on a slab in our DFT code, with a search for lower electronic states, 3 runs (72 to 87 atoms): 25 to 382 s each on 16 vCPUs (AMD EPYC).", "r²SCAN+rVV10 single point on a slab in our DFT code, with a search for lower electronic states, 2 runs (72 to 87 atoms): 122 to 209 s each on 16 vCPUs (AMD EPYC).", "optB88-vdW single point on a slab in our DFT code, with a search for lower electronic states, 2 runs (72 to 87 atoms): 38 to 92 s each on 16 vCPUs (AMD EPYC, Intel Xeon).", "RPBE single point on a slab in our DFT code, with a search for lower electronic states, 2 runs (72 to 87 atoms): 29 to 47 s each on 16 vCPUs (AMD EPYC).", "searches for saddles and their ends with a learned potential, and not DFT (87 atoms): 43 s on one shared H100.", "rev-vdW-DF2 force constants of an adsorbate by finite differences in our DFT code, 3 runs (87 atoms): 515 to 884 s each on 16 vCPUs (AMD EPYC, Intel Xeon)."]}